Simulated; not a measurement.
{"formula": "SrIrPdAl2", "space_group": "P4/nmm", "property": "Bader charges", "method": {"name": "r²SCAN, with Bader's analysis of the density", "program": "our DFT code", "known_error": "In our tests on over 100 crystals, our DFT code's and VASP's mean charges of an element differed by 0.01 e in the median, and by about 0.3 e at most, in perchlorates, where our DFT code's match a calculation with all the electrons."}, "notes": ["Sites are numbered by element in the order of the structure's list, and are given only where an element's atoms differ by 0.05 e or more.", "A Bader charge is not an oxidation state: in a salt it's usually smaller, and in an alloy it also counts how the atoms share the space.", "Our own script averages the atoms' charges, and gives any maximum of the density on a bond between two like atoms of a non-metal or metalloid to those atoms.", "Electrons between the atoms, as in an electride, count as an atom's unless the density has a maximum there.", "The values leave out spin–orbit coupling."], "structure": {"origin_choice": 2, "cell": {"a": 4.36, "c": 10.204}, "sites": [["Sr", "2c", 0.25, 0.25, 0.2496], ["Ir", "2c", 0.25, 0.25, 0.6285], ["Pd", "2a", 0.75, 0.25, 0], ["Al", "2b", 0.75, 0.25, 0.5], ["Al", "2c", 0.25, 0.25, 0.8755]], "relaxed_in": "r²SCAN", "starting_structure": "a calculated one from the Open Quantum Materials Database"}, "values": {"mean_charges_e": {"Sr": 1.39, "Ir": -3.2, "Pd": -1.61, "Al": 1.71}, "charges_of_unlike_sites_e": {"Al1": 1.81, "Al2": 1.61}, "mean_basin_volumes_Å3": {"Sr": 17.6, "Ir": 36.8, "Pd": 26.0, "Al": 8.3}}, "ground_state": {"method": "r²SCAN", "program": "our DFT code", "energy_above_hull_meV_per_atom": 40, "magnetic_order": "none"}, "run_times": {"this_property": ["Our DFT code, r²SCAN single point with Bader charges (10 atoms, 432 k-points): 22 s on 4 vCPUs (AMD EPYC)."]}}